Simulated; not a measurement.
{"formula": "VWRu2", "space_group": "P4/mmm", "property": "relaxed structure and formation energy", "method": {"name": "r²SCAN", "program": "dft", "known_error": "On alloys and other crystals with few anions or none in our tests, it missed measured formation enthalpies by 0.05 eV per atom and volumes by 1.5% on average. Its competing phases and elements may have used any of our builds. Put on one zero, their energies agreed within 0.13 meV per atom in nine of ten, but about one magnetic run in fifty ended in another state."}, "notes": ["A learned potential took the relaxation's first steps, and DFT finished it. No distortion of lower symmetry was looked for, except any that an order of spins or orbitals brings, so the crystal may be unstable against one.", "The values with spin–orbit coupling rest on a further run, with no atom moved. All the others leave it out.", "The hull is built from a list of measured and predicted phases of these elements, in the same method. Most of those were relaxed by a learned potential and then loosely by DFT, which in a few left the potential's cell as it was.", "In our tests the cohesive energies of 22 transition metals missed by 0.4 eV per atom on average, and a compound carries its elements' errors in proportion.", "The states at the Fermi level are averaged over about 0.1 eV.", "The formation energy is relative to bcc V, bcc W and hcp Ru.", "Our list of phases has no other structure of this formula, so none was compared."], "values": {"formation_energy_eV_per_atom": -0.111, "energy_above_hull_meV_per_atom": 88, "cohesive_energy_eV_per_atom": 6.42, "band_gap_eV": 0.0, "states_at_fermi_level_per_eV_per_atom": 0.58, "unenhanced_sommerfeld_coefficient_mJ_per_K2_per_mol_of_atoms": 1.37, "density_g_per_cm3": 12.9, "volume_Å3_per_atom": 14.07, "magnetic_order": "none", "formation_energy_with_spin_orbit_eV_per_atom": -0.106, "band_gap_with_spin_orbit_eV": 0.0, "states_at_fermi_level_with_spin_orbit_per_eV_per_atom": 0.58, "dimensions_of_bonding": 3, "is_polar": false, "nearest_neighbours_Å": {"V–Ru": 2.52, "W–Ru": 2.79}, "neighbours": {"V": "8 Ru at 2.52 Å, 4 V at 2.87 Å and 2 W at 3.41 Å", "W": "8 Ru at 2.79 Å, 4 W at 2.87 Å and 2 V at 3.41 Å", "Ru": "4 V at 2.52 Å, 4 W at 2.79 Å and 5 Ru (4 at 2.87 and 1 at 2.99 Å)"}, "lowest_mixture_of_other_formulas": [{"formula": "V3Ru5", "space_group": "Pbam", "share_of_atoms": 0.667, "formation_energy_eV_per_atom": -0.29, "structure_is_by_analogy": true}, {"formula": "W", "share_of_atoms": 0.222}, {"formula": "WRu3", "space_group": "P6_3/mmc", "share_of_atoms": 0.111, "formation_energy_eV_per_atom": -0.051, "structure_is_from": "the Materials Project"}], "energy_above_that_mixture_meV_per_atom": 88}, "structure": {"cell": {"a": 2.871, "c": 6.827}, "sites": [["V", "1a", 0, 0, 0], ["W", "1b", 0, 0, 0.5], ["Ru", "2h", 0.5, 0.5, 0.2187]], "relaxed_in": "r²SCAN", "before_relaxation": {"source": "a calculated one from the Alexandria database", "space_group": "P4/mmm", "cell": {"a": 2.88, "c": 6.924}, "sites": [["V", "1a", 0, 0, 0], ["W", "1b", 0, 0, 0.5], ["Ru", "2h", 0.5, 0.5, 0.2221]]}}, "notes_on_the_results": {"notes": ["No lower state came from starting with parallel or opposed spins."]}, "run_times": {"relaxation_and_ground_state": ["The learned potential PET-OMat, first guess at the structure, which DFT may not use (4 atoms): 9 s on 4 vCPUs (Intel Xeon).", "r²SCAN single point, 9 runs: from 6 s (4 atoms, 576 k-points, light settings) to 24 s (8 atoms, 288 k-points, spin-polarised, light settings) on 4 vCPUs, summing to 1.9 min.", "r²SCAN relaxation (4 atoms, 648 k-points, 5 steps): 15 s on 4 vCPUs (Intel Xeon).", "r²SCAN relaxation (4 atoms, 3,584 k-points, 5 steps): 9 s on 16 vCPUs (Intel Xeon).", "r²SCAN single point with band energies (4 atoms, 768 k-points, bands at 337 k-points): 14 s on 4 vCPUs (Intel Xeon).", "r²SCAN single point with density of states (4 atoms, 2,744 k-points): 21 s on 4 vCPUs (Intel Xeon).", "r²SCAN+SOC single point with density of states (4 atoms, 2,744 k-points): 15 s on 16 vCPUs (AMD EPYC).", "Together these used 18 vCPU-minutes."]}}